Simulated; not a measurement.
{"formula": "K3Tl(SeO4)2", "space_group": "P-3m1", "property": "electric field gradients and quadrupole couplings", "method": {"name": "r²SCAN", "program": "dft", "known_error": "In our tests on 74 crystals, 83 quadrupole couplings of various elements lay typically 10% from the measured ones, and within 25% four times in five, though small ones can be far off."}, "notes": ["The gradients are for atoms at rest. Vzz is the tensor's principal value of largest size. A coupling is the size of eQVzz/h, for the isotope's tabulated quadrupole moment Q (Stone, IAEA, INDC(NDS)-0833, 2021). A site's number counts its element's sites in the structure's order.", "Spin–orbit coupling is left out, which can move the gradients at and beside Tl. In our tests it moved some heavy elements' by next to nothing, and Bi's in Bi₂Se₃ by over half.", "We haven't compared a gradient at Tl with measurement, so the known error doesn't cover it.", "The remaining notes are on the crystal's structure and ground state.", "The gap in r²SCAN is typically 20 to 30% too narrow, by our tests.", "With spin–orbit coupling a gap in r²SCAN is usually too narrow, so it needn't be nearer the real one than the gap without."], "structure": {"cell": {"a": 6.019, "c": 8.155}, "sites": [["K", "1a", 0, 0, 0], ["K", "2d", "1/3", "2/3", 0.3108], ["Tl", "1b", 0, 0, 0.5], ["Se", "2d", "1/3", "2/3", 0.803], ["O", "2d", "1/3", "2/3", 0.0029], ["O", "6i", 0.1848, 0.8152, 0.7306]], "relaxed_in": "r²SCAN", "starting_structure": "a calculated one, made by putting other elements into a structure from the Materials Project or the Crystallography Open Database and relaxing it with the learned potential PET-OMat"}, "values": {"sites": {"K1": {"Vzz_1e21_V_per_m2": -1.6, "asymmetry": 0.0, "Vzz_axis": "along c", "isotope": "39K", "quadrupole_coupling_size_MHz": 2.33, "highest_NQR_line_MHz": 1.17}, "K2": {"Vzz_1e21_V_per_m2": 0.053, "asymmetry": 0.0, "Vzz_axis": "along c (towards a neighbouring O)", "isotope": "39K", "quadrupole_coupling_size_MHz": 0.077, "highest_NQR_line_MHz": 0.038}, "Tl": {"Vzz_1e21_V_per_m2": -5.76, "asymmetry": 0.0}, "Se": {"Vzz_1e21_V_per_m2": -1.95, "asymmetry": 0.0}, "O1": {"Vzz_1e21_V_per_m2": 17.2, "asymmetry": 0.0, "isotope": "17O", "quadrupole_coupling_size_MHz": 10.7, "highest_NQR_line_MHz": 3.2}, "O2": {"Vzz_1e21_V_per_m2": 16.8, "asymmetry": 0.01, "isotope": "17O", "quadrupole_coupling_size_MHz": 10.4, "highest_NQR_line_MHz": 3.12}}}, "ground_state": {"method": "r²SCAN", "program": "dft", "energy_above_hull_meV_per_atom": 35, "magnetic_order": "none"}, "run_times": {"this_property": ["r²SCAN single point with electric field gradients (14 atoms, 144 k-points): 19 s on 4 vCPUs (Intel Xeon)."]}}